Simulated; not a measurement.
{"formula": "AgGaAl5", "space_group": "P4/mmm", "property": "orbital make-up of the electronic states", "method": {"name": "r²SCAN, with Löwdin's projections of the states", "program": "our DFT code", "known_error": "In our tests on 61 crystals, our DFT code and VASP agreed within 0.05 eV on a centre and 1 point on a share nine times in ten, but another choice of orbitals often changes a share by 10 to 60% of itself, and typically moves a centre by 0.1 eV, or by 0.3 for an early metal's d and 0.7 for a metal's p."}, "notes": ["Our DFT code projects the states on free atoms' orbitals, made orthogonal by Löwdin's method, and our own script averages over energy, so counts and shares are approximate.", "A shell's centre is the mean energy of the middle 80% of its filled states, over all its element's atoms, and its marks are the means around their 10% and 90% points. Its count includes its share of the bonds, so a formally empty shell has one too.", "Energies are from the Fermi level, and states are counted down to −12 eV, or −17 for Ga 4s, Ga 4p and Al 3p. A shell may have gaps between its marks, so its centre is a mean and needn't be a level. Weight in a distant band can pull a mark far out, and the centre too.", "Densities of states are of both spins, and are converged to about 5%, except beside narrow peaks and in dips. Those at the Fermi level are averaged over about 0.1 eV, so beside a steep edge they take in its tail.", "The rest of the states lies in shells that aren't named, such as most elements' outer s, or in no orbital, as between the atoms. Most metals' empty p shells aren't projected on, so their neighbours' counts and shares take in part of that weight."], "values": {"filled_shells": {"Ag 4d": {"electrons_per_atom": 9.7, "centre_eV": -6.09, "lower_mark_eV": -6.8, "upper_mark_eV": -5.0}, "Ga 4s": {"electrons_per_atom": 1.2, "centre_eV": -5.81, "lower_mark_eV": -10.6, "upper_mark_eV": -1.1}, "Ga 4p": {"electrons_per_atom": 2.1, "centre_eV": -4.46, "lower_mark_eV": -9.0, "upper_mark_eV": -0.8}, "Al 3p": {"electrons_per_atom": 2.1, "centre_eV": -4.16, "lower_mark_eV": -8.7, "upper_mark_eV": -0.7}}, "states_at_the_fermi_level_per_eV_per_atom": 0.41, "mean_states_per_eV_per_atom_in_ranges_from_the_fermi_level": {"−1.5 to 0 eV": 0.36, "−0.3 to 0 eV": 0.36, "0 to 0.3 eV": 0.4, "0 to 1.5 eV": 0.36}, "shares_at_the_fermi_level_percent": {"Al 3p": 56, "Ga 4p": 9, "Ga 4s": 4, "Ag 4d": 2, "the rest": 29}, "states_at_the_fermi_level_per_eV_per_atom_of_its_element": {"Ag 4d": 0.069, "Ga 4s": 0.13, "Ga 4p": 0.25, "Al 3p": 0.32}}, "structure": {"cell": {"a": 3.951, "c": 7.846}, "sites": [["Ag", "1a", 0, 0, 0], ["Ga", "1b", 0, 0, 0.5], ["Al", "1d", 0.5, 0.5, 0.5], ["Al", "4i", 0, 0.5, 0.2336]], "relaxed_in": "r²SCAN", "starting_structure": "a calculated one from the Alexandria database"}, "ground_state": {"method": "r²SCAN", "program": "our DFT code", "energy_above_hull_meV_per_atom": 108, "magnetic_order": "none"}, "notes_on_the_results": {"notes": ["Within 1.5 eV of the Fermi level the density of states, per eV and atom and averaged over about 0.1 eV, is highest (0.42) at +0.05 eV. Within 1.5 eV of the Fermi level it is lowest (0.33) at the lower end of that range."]}, "run_times": {"this_property": ["Our DFT code, r²SCAN single point with density of states (7 atoms, 405 k-points, 2,601-point k-mesh for the density of states): 26 s on 4 vCPUs (Intel Xeon)."]}}